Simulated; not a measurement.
{"formula": "B6O", "space_group": "R-3m", "property": "point defect", "of": {"defect": "O vacancy"}, "method": {"name": "HSE06 supercell at one k-point, with the atoms held where r²SCAN left them after a search in PBEsol, and corrected for its size", "program": "VASP 6.6.1, with our DFT code for the band gap and the permittivities, and pydefect 0.10.1 for the correction", "known_error": "Seven anion vacancies' levels were 0.5 eV from measured ones on average."}, "notes": ["Charges from +2 to −2 were calculated, in a supercell of 112 atoms whose images lie 10.3 Å apart. There, at one mean-value k-point, away from Γ, VASP relaxed 14 defect structures with PBEsol, and then, with r²SCAN, the best at each charge that the defect held. A relaxation stops, often at its first step in the second functional, once it is predicted to gain under 4 meV more in the first or 8 meV in the second, and that gain is counted. One that runs out of steps may have up to 50 meV left. The size correction (after Kumagai and Oba) uses a static permittivity of 6.2 to 6.3 by axis.", "VASP then ran HSE06 on one of the defect's structures and on the perfect cell, with the atoms held. Those are the states that were stable in r²SCAN or might become so, and the hybrid hasn't tested any other charge. The valence-band top is the perfect cell's highest level, moved by r²SCAN's step from its k-point to the true top, and the gap of 2.8 eV is HSE06's by our DFT code.", "The remaining notes are on the crystal's structure and ground state.", "The gap in r²SCAN is typically 20 to 30% too narrow, by our tests."], "caution": "Some of these results are doubtful; see the notes after them.", "values": {"host_band_gap_eV": 2.81, "stable_charges": [0], "transition_levels": []}, "structure": {"cell": {"a": 5.372, "c": 12.28}, "sites": [["B", "18h", 0.1105, 0.8895, 0.3875], ["B", "18h", 0.1581, 0.8419, 0.1404], ["O", "6c", 0, 0, 0.1218]], "relaxed_in": "r²SCAN", "starting_structure": "a measured one from the Crystallography Open Database"}, "ground_state": {"method": "r²SCAN", "program": "our DFT code", "energy_above_hull_meV_per_atom": 0, "magnetic_order": "none"}, "notes_on_the_results": {"notes": ["The defect is neutral at every Fermi level, with no level found in the gap. No positive state was found to be stable in the gap. No negative state was found to be stable in the gap.", "Counting from the valence-band top, the study from r²SCAN's energies, in the same gap, has no level in the gap.", "At a charge of 0, its 3 nearest B (at first 1.49 Å away) move about 0.15 Å inwards.", "HSE06 often makes so wide a gap too narrow, by a few tenths of an eV or, in the widest, by over 2 eV, so levels may lie further from one edge or both than is given, and one just inside the true gap may be missed."]}, "run_times": {"this_property": ["Our DFT code, r²SCAN single point (14 atoms, 108 k-points): 3 s on 4 vCPUs (AMD EPYC 9R45).", "Our DFT code, HSE06 single point with band energies (14 atoms, 108 k-points, bands at 2 k-points): 18 s on 16 vCPUs (AMD EPYC).", "Our DFT code, r²SCAN single point with band energies (14 atoms, 6×6×6 k-mesh, bands at 4 k-points): 3 s on 4 vCPUs (AMD EPYC 9R45).", "Our DFT code, r²SCAN DFPT Γ-point phonons, permittivity and Born charges with their ground state (14 atoms, 175 k-points, further k-points of its own for the field's response): 12 s on 16 vCPUs (AMD EPYC).", "pydefect, finite-size charge corrections, 13 runs: 2 to 3 s each on 4 vCPUs, summing to 32 s.", "Its runs, timed or not, include those on the perfect crystal, and the semilocal search for the defect's structures."]}}